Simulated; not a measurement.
{"material": "amorphous Al₅₄Si₂₆Hf₂₀ oxynitride with 28% N", "family": "amorphous high-κ oxides", "design": {"base": "Al", "second": "Si", "second_percent": 26, "third": "Hf", "third_percent": 20, "fourth": null, "fourth_percent": 0, "nitrogen": 28}, "nominal_atomic_percent": {"Al": 21.45, "Hf": 7.94, "N": 16.88, "O": 43.4, "Si": 10.33}, "method": "One cell of this glass, which learned potentials quenched from the melt and DFT then relaxed. One cell's values scatter about the glass's. Springs kept the hot anions from pairing. So fast a quench leaves more disorder than a real glass has, and the composition may really crystallise or unmix. VASP then calculated the cells in r²SCAN+rVV10 at one k-point, without spin. A cell counts as relaxed if no force is over 0.15 eV/Å. A learned potential proposes how the ions follow a strain or a field, and directions in which it slides are pinned. That can leave one cell's modulus a fifth too high. The moduli are Voigt's averages, an upper bound. Neighbours are counted within 1.32 times the cation's usual distance to its three nearest anions, and their means are over the cations. The mean bond length averages each kind of bond's median. The formation energy is from the elements' crystals and molecules, whose runs had their own cutoff and k-meshes, with no correction. The electrons' responses are plain r²SCAN's. The spectrum is of independent electrons on a finer mesh, with the empty bands raised by HSE06's shift. Tauc's line is fitted where α is 30,000 to 200,000 per cm, and no gap is given where it ends well below the cells' lowest transitions. The index is at 633 nm, from ε∞ in a finite field, with that spectrum's dispersion.", "check_against_measurements": {"summary": "Against measurements on dense films and bulk glasses of oxides and oxynitrides, this method's mean error, and its root-mean-square error in a change, were: density 1% low and 5% (45 cases); Young's modulus 18% low and 21% (29 cases); index 1% high and 3% (34 cases); dielectric constant κ 3% low and 37% (76 cases); Tauc gap 13% low and 23% (31 cases, and 1 with no value). Over amorphous materials of all sorts, they were 1% high and 2% for 50 bond lengths, and 1% high and 13% for 53 coordination numbers. No formation energy or thermal conductivity was compared.", "properties": {"density": {"bar": "met", "least_change_taken_as_resolved": "12%"}, "Young's modulus": {"bar": "missed, with an error in a change of 21% (23% among films), against a bar of 11% and 64% for predicting no change", "least_change_taken_as_resolved": "26%"}, "refractive index": {"bar": "missed, with an error in a change of 4.1% among films, against a bar of 3.5% and 19% for predicting no change", "least_change_taken_as_resolved": "7%"}, "dielectric constant κ": {"bar": "missed, with an error in a change of 37% (45% among films), against a bar of 15% and 90% for predicting no change", "least_change_taken_as_resolved": "57%"}, "Tauc gap": {"bar": "missed, with an error in a change of 23%, against a bar of 9% and 39% for predicting no change", "least_change_taken_as_resolved": "26%"}, "mean bond length": {"bar": "missed, with an error in a change of 2.7% among films, against a bar of 2% and 22% for predicting no change", "least_change_taken_as_resolved": "4%"}, "mean coordination number": {"bar": "missed, with an error in a change of 13% (15% among films), against a bar of 10% and 69% for predicting no change", "least_change_taken_as_resolved": "17%"}}}, "atoms_in_the_cell": {"Al": 21, "Hf": 8, "N": 17, "O": 44, "Si": 11}, "density_g_per_cm3": 4.873, "youngs_modulus_gpa": 182.183, "mean_coordination": 4.825, "mean_bond_length_angstrom": 1.899, "formation_energy_ev_per_atom": -2.683, "static_dielectric_constant": 13.021, "refractive_index": 1.912, "tauc_gap_ev": 5.002, "bulk_modulus_gpa": 127.085, "shear_modulus_gpa": 72.233, "electronic_dielectric_constant": 3.566, "hse06_gap_between_levels_at_gamma_ev": 4.748, "failures": [], "structure_from_the_learned_potential": {"cubic_cell_side_angstrom": 10.362, "positions_angstrom": {"Al": [[1.179, 2.165, 6.078], [2.204, 1.581, 8.544], [9.434, 3.503, 2.04], [4.984, 5.572, 6.489], [8.069, 5.627, 7.639], [4.932, 3.232, 9.548], [1.349, 1.577, 3.273], [1.295, 5.305, 5.939], [8.255, 0.242, 8.022], [1.764, 2.269, 0.608], [0.892, 8.81, 1.974], [0.951, 4.368, 8.857], [0.149, 9.991, 4.477], [7.236, 1.568, 0.081], [10.328, 7.82, 8.6], [7.836, 10.145, 4.952], [5.668, 0.666, 4.105], [4.467, 1.686, 1.827], [2.513, 9.489, 9.804], [3.194, 9.529, 2.75], [1.831, 9.188, 6.664]], "Hf": [[9.039, 6.246, 3.223], [6.104, 8.288, 6.305], [5.888, 7.587, 3.147], [3.768, 3.711, 4.297], [8.932, 2.905, 5.241], [6.516, 4.096, 1.927], [6.445, 2.95, 7.138], [5.456, 6.351, 9.356]], "N": [[0.799, 2.652, 8.063], [6.295, 9.308, 4.409], [1.61, 5.66, 7.784], [0.127, 8.942, 5.945], [9.409, 4.366, 8.93], [2.543, 8.803, 1.092], [2.374, 0.691, 6.883], [3.699, 7.745, 3.098], [4.917, 9.772, 7.072], [1.502, 10.042, 3.274], [1.368, 0.61, 9.948], [10.324, 1.41, 4.844], [1.805, 8.364, 8.404], [9.042, 1.45, 9.66], [8.455, 1.952, 7.194], [5.17, 6.886, 5.051], [2.922, 5.477, 5.068]], "O": [[10.316, 7.587, 2.704], [6.518, 6.405, 7.209], [7.906, 2.802, 1.317], [0.063, 6.268, 5.086], [2.743, 1.684, 1.943], [5.273, 3.995, 5.662], [4.438, 1.329, 5.132], [7.41, 0.183, 1.335], [6.731, 0.321, 9.007], [3.133, 2.625, 9.674], [7.203, 1.471, 4.797], [4.66, 1.984, 7.618], [8.937, 9.891, 3.539], [6.796, 5.764, 2.989], [7.782, 7.985, 2.144], [4.106, 6.82, 7.557], [2.779, 8.237, 5.568], [5.945, 8.275, 8.926], [2.239, 2.508, 4.59], [5.263, 2.834, 2.995], [9.282, 6.991, 7.352], [2.092, 6.366, 1.525], [5.464, 2.009, 0.488], [1.34, 4.1, 0.323], [0.338, 3.809, 5.81], [0.341, 4.771, 2.652], [4.08, 10.189, 9.568], [8.28, 7.39, 4.884], [7.552, 6.027, 9.405], [4.667, 0.172, 2.684], [5.071, 7.219, 1.109], [3.015, 4.197, 2.46], [8.701, 5.153, 1.27], [7.873, 4.33, 6.454], [10.034, 6.782, 9.978], [5.058, 4.551, 8.181], [9.569, 9.468, 8.844], [6.747, 2.936, 9.074], [5.4, 4.639, 0.369], [7.818, 9.564, 6.633], [8.542, 3.942, 3.553], [3.385, 6.702, 9.853], [0.343, 2.233, 1.89], [9.846, 9.647, 1.081]], "Si": [[4.094, 0.81, 6.624], [3.493, 7.079, 4.698], [9.634, 7.513, 5.79], [3.409, 7.303, 1.298], [5.383, 9.768, 8.727], [10.085, 0.199, 10.022], [9.435, 2.651, 8.462], [8.956, 5.574, 10.086], [1.715, 4.869, 1.806], [8.367, 9.489, 2.01], [2.676, 6.834, 8.349]]}}, "structure_relaxed_by_dft": {"cubic_cell_side_angstrom": 10.341, "positions_angstrom": {"Al": [[1.149, 2.147, 6.07], [2.23, 1.601, 8.523], [9.422, 3.487, 2.038], [4.988, 5.56, 6.47], [8.062, 5.606, 7.633], [4.932, 3.249, 9.549], [1.343, 1.562, 3.28], [1.286, 5.284, 5.909], [8.248, 0.248, 8.009], [1.769, 2.261, 0.624], [0.895, 8.77, 1.975], [0.957, 4.362, 8.84], [0.145, 9.957, 4.46], [7.222, 1.565, 0.077], [10.301, 7.811, 8.59], [7.817, 10.135, 4.95], [5.66, 0.673, 4.088], [4.462, 1.684, 1.818], [2.509, 9.479, 9.778], [3.194, 9.51, 2.732], [1.82, 9.164, 6.647]], "Hf": [[8.998, 6.23, 3.224], [6.098, 8.257, 6.307], [5.876, 7.585, 3.139], [3.764, 3.669, 4.291], [8.898, 2.896, 5.222], [6.537, 4.088, 1.941], [6.425, 2.931, 7.124], [5.456, 6.34, 9.334]], "N": [[0.807, 2.653, 8.036], [6.28, 9.295, 4.4], [1.614, 5.645, 7.755], [0.118, 8.918, 5.936], [9.387, 4.367, 8.91], [2.535, 8.787, 1.081], [2.353, 0.679, 6.865], [3.687, 7.725, 3.086], [4.917, 9.774, 7.04], [1.502, 10.009, 3.271], [1.375, 0.626, 9.922], [10.284, 1.389, 4.836], [1.8, 8.348, 8.392], [9.025, 1.448, 9.636], [8.446, 1.952, 7.173], [5.166, 6.868, 5.042], [2.92, 5.448, 5.05]], "O": [[10.284, 7.566, 2.708], [6.511, 6.378, 7.205], [7.906, 2.787, 1.304], [0.039, 6.248, 5.075], [2.742, 1.668, 1.959], [5.263, 3.983, 5.658], [4.42, 1.35, 5.104], [7.393, 0.18, 1.32], [6.72, 0.337, 8.983], [3.139, 2.638, 9.678], [7.181, 1.484, 4.795], [4.608, 1.997, 7.599], [8.909, 9.868, 3.532], [6.78, 5.765, 2.988], [7.769, 7.962, 2.133], [4.114, 6.809, 7.54], [2.768, 8.2, 5.571], [5.956, 8.262, 8.857], [2.216, 2.5, 4.598], [5.263, 2.823, 2.992], [9.259, 6.978, 7.348], [2.085, 6.353, 1.519], [5.463, 2.01, 0.487], [1.318, 4.086, 0.328], [0.322, 3.794, 5.79], [0.327, 4.76, 2.655], [4.081, 10.162, 9.547], [8.232, 7.372, 4.892], [7.538, 6.024, 9.397], [4.672, 0.163, 2.663], [5.07, 7.228, 1.087], [3.009, 4.175, 2.454], [8.673, 5.14, 1.274], [7.856, 4.32, 6.446], [10.019, 6.775, 9.97], [5.05, 4.547, 8.172], [9.553, 9.449, 8.832], [6.733, 2.935, 9.056], [5.406, 4.643, 0.387], [7.8, 9.551, 6.626], [8.488, 3.927, 3.527], [3.383, 6.68, 9.83], [0.349, 2.224, 1.895], [9.833, 9.628, 1.081]], "Si": [[4.068, 0.813, 6.595], [3.488, 7.051, 4.683], [9.596, 7.496, 5.785], [3.404, 7.29, 1.282], [5.382, 9.758, 8.692], [10.075, 0.208, 10.005], [9.421, 2.649, 8.44], [8.942, 5.567, 10.075], [1.705, 4.858, 1.809], [8.351, 9.469, 2.001], [2.673, 6.821, 8.325]]}}, "run_times": ["melt and quench on the learned potential PET-MAD-S 1.6 (with VASP's single points, to correct its pressure), 6 runs (98 to 103 atoms): 7,643 to 10,694 s each on 4 vCPUs (AMD EPYC).", "r²SCAN+rVV10 relaxation in VASP, 6 runs (98 to 103 atoms): 218 to 597 s each on 16 vCPUs (AMD EPYC, Intel Xeon).", "r²SCAN response to a field in VASP, 4 runs (98 to 103 atoms): 652 to 1,849 s each on 16 vCPUs (AMD EPYC, Intel Xeon).", "r²SCAN+rVV10 force constants in VASP, 4 runs (98 to 103 atoms): 373 to 553 s each on 16 vCPUs (AMD EPYC, Intel Xeon).", "r²SCAN+rVV10 elastic constants in VASP, 6 runs (98 to 103 atoms): 556 to 923 s each on 16 vCPUs (AMD EPYC, Intel Xeon).", "HSE06 levels in VASP, 4 runs (98 to 103 atoms): 104 to 179 s each on 16 vCPUs (AMD EPYC, Intel Xeon).", "r²SCAN optical spectrum in VASP, 4 runs (98 to 103 atoms): 537 to 687 s each on 16 vCPUs (AMD EPYC)."]}